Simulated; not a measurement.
{"material": "amorphous SiO₂/largely crystalline HfO₂ with an oxide layer of Li, at 3.6×10¹⁴ cations/cm²", "family": "thinner and thicker dipole layers between amorphous silica and largely crystalline hafnia", "design": {"dopant": "Li", "codopant": null, "share": 50, "cations": 4}, "added_cations_1e14_per_cm2": {"Li": 3.63}, "method": "Learned potentials made this structure. NEP89 quenched the two films, and PET-MAD relaxed them, and then, with every mass set to 25 u, melted the middle of the stack at 5000 K, held it at 3200 K for 4.5 ps, cooled it to 1400 K in 9 ps and then to 100 K, and relaxed it. r²SCAN at 500 eV (PAW, Γ point, dipole correction) then relaxed it for up to 12 steps, towards 0.12 eV/Å. Atoms tagged 0 stayed where the potentials put them, and those tagged 2 moved as one body. The undoped stacks' and crystalline oxides' values were calculated beforehand in the DFT code, with the same PAW files. A threshold shift is the vacuum step of a blank, which is the same stack with a layer of HfO₂, less this stack's. The blank's layer has as many cations as this one. What HSE06 adds to the blank is taken from a blank with eight. No cell was tested for whether bonds still join the silica to the hafnia.", "check_against_measurements": "At this dose the method failed its check. With La, Al and Y, mean shifts from the blank were 0.165 V off, where predicting no shift gives 0.166, though the three came out in the measured order. From the stack with no layer, which wasn't the check's zero, they were 0.05 V off. The measured values were interpolated or scaled from other doses, and the other elements and quantities are unchecked at this one. No measured shift was compared for Li.", "limits": "There is no silicon channel, gate metal or fixed charge, and the layer was put at the interface by hand. The potentials have no explicit long-range electrostatics. PET-MAD's energies favour large dipoles more than r²SCAN's do, so it probably exaggerates differences between layers. The slab's free faces can set its gap. The melt's height is fixed by an assumed volume for each oxide, which the added thickness mostly repeats.", "note": "This is one small glass. Its step scatters from glass to glass by 0.6 to 1.2 V, depending on the layer, so only the mean of many is a prediction. A state's shares are as the DFT code divides it among the atoms, and another division would give other shares.", "zero_of_the_shifts": "The blank only adds HfO₂ to HfO₂, which should shift nothing, yet its vacuum step lies 0.21 ± 0.05 V from that of the stack with no layer, for an unknown cause. So the zero of these shifts is unsure by about that much, and those from the blank were mostly more negative than the measured ones.", "threshold_shift_of_all_cells_V": {"mean": -0.721, "standard_error": 0.085, "cells": 127, "mean_from_the_stack_with_no_layer": -0.509}, "r2SCAN": {"vacuum_step_hafnia_less_silica_eV": -1.38, "slab_gap_eV": 3.721, "highest_filled_state_shares": {"O": 0.92, "Si": 0.06, "Hf": 0.0, "Li": 0.02}, "lowest_empty_state_shares": {"O": 0.39, "Si": 0.0, "Hf": 0.6, "Li": 0.0}, "threshold_shift_V": 0.298, "largest_force_left_eV_per_angstrom": 0.081, "dopants": {"Li": {"effective_coordination_number": 2.86, "oxygen_bond_angstrom": 1.92, "share_of_its_oxygens_on_Si": 0.73, "share_of_its_oxygens_on_Hf": 0.45}}, "Si_O_Si_bridges": 44, "oxygens_on_one_Si": 8, "O_O_bonds": 0}, "structure_from_the_learned_potentials": {"cell_angstrom": [10.5, 10.5, 27.0], "elements": "O O Si Si Si Si O Si O O O Si O O O O O O O O Si Si Si Si O O O O O O O Si O O O O O O Si O Si O O O Si Si Si Si O O Si Si Si O O O Si O O O O O O Si Si Si O O O O O O Hf O O O Hf O Hf O O Hf Hf O Hf O O O O Hf O Hf Hf O O O O O O O O O O O O O O O O Hf O O Hf Hf O Hf O O O O Hf Hf Hf O Hf Hf Hf Hf O O O O O O Hf O O O O Hf Hf O O Hf Li Li O Li Li O", "tags": "010000111110011101010010010000100010011011011011111011111011000100110000112111222221222122211122112221212111111212222112121212211211222112112121111111", "positions_angstrom": [[1.488, 1.186, 7.017], [3.667, 1.306, 10.146], [5.208, 3.607, 6.361], [2.001, 6.512, 8.582], [0.108, 1.765, 7.712], [2.524, 10.424, 6.791], [0.165, 3.638, 11.206], [7.828, 0.97, 11.972], [3.47, 3.236, 11.851], [3.78, 0.654, 12.694], [6.891, 2.308, 12.104], [10.142, 4.735, 8.012], [2.964, 9.984, 8.31], [7.252, 7.974, 10.434], [5.157, 9.482, 9.862], [7.317, 0.156, 10.693], [0.076, 7.246, 5.218], [9.438, 7.766, 13.312], [6.92, 10.474, 6.23], [4.158, 0.304, 16.04], [5.449, 0.636, 6.564], [6.545, 5.991, 6.503], [4.184, 4.67, 11.606], [3.738, 6.014, 6.226], [5.057, 3.62, 7.978], [6.649, 3.836, 9.979], [7.717, 6.801, 5.747], [5.443, 2.107, 5.884], [2.614, 6.814, 5.394], [1.752, 9.341, 5.86], [2.312, 7.102, 10.056], [5.653, 4.68, 9.041], [9.348, 0.839, 7.203], [1.266, 7.563, 7.586], [5.202, 9.367, 13.955], [9.539, 5.99, 7.191], [3.376, 6.123, 7.811], [3.56, 8.533, 11.985], [9.555, 4.769, 10.865], [9.103, 8.836, 6.333], [3.761, 9.583, 13.226], [0.186, 1.726, 9.336], [10.342, 3.314, 7.231], [7.537, 0.304, 13.415], [6.881, 3.809, 11.577], [9.23, 7.217, 6.147], [3.098, 1.671, 11.62], [8.441, 6.849, 14.252], [4.45, 5.103, 10.053], [9.174, 4.535, 9.294], [0.15, 2.022, 10.944], [4.172, 0.146, 9.189], [2.634, 7.246, 11.646], [8.271, 4.565, 11.831], [9.992, 6.287, 11.08], [10.168, 8.877, 10.907], [10.282, 7.694, 11.903], [7.96, 9.428, 8.427], [1.504, 1.46, 11.631], [9.364, 1.418, 11.702], [6.523, 4.466, 5.935], [3.907, 4.44, 5.798], [3.986, 0.092, 6.044], [6.832, 9.367, 9.826], [1.427, 7.761, 5.969], [8.323, 10.082, 7.001], [5.656, 4.6, 12.302], [3.345, 5.894, 12.22], [5.176, 6.732, 6.036], [1.083, 5.178, 8.622], [6.45, 5.825, 8.154], [5.37, 0.556, 8.183], [7.466, 1.516, 17.628], [2.308, 2.856, 18.02], [7.632, 4.215, 19.96], [9.363, 8.115, 17.985], [6.216, 0.414, 14.884], [7.57, 5.102, 16.348], [7.633, 7.996, 21.339], [0.638, 6.749, 19.757], [4.133, 4.221, 19.969], [5.884, 5.332, 20.243], [4.131, 7.999, 21.345], [9.338, 5.503, 14.491], [5.883, 0.088, 20.252], [0.633, 4.22, 19.969], [9.383, 1.45, 21.732], [5.826, 0.388, 18.173], [2.382, 1.455, 21.739], [4.133, 2.751, 21.363], [5.883, 1.452, 21.729], [0.75, 7.029, 17.631], [7.628, 6.809, 17.533], [9.131, 2.789, 17.323], [2.383, 9.147, 21.776], [2.383, 3.9, 21.782], [2.585, 9.341, 14.293], [0.532, 0.36, 16.166], [9.379, 3.895, 21.781], [0.636, 9.474, 19.959], [4.125, 1.502, 19.776], [0.933, 5.719, 16.095], [2.381, 6.705, 21.722], [0.601, 8.361, 16.049], [7.631, 1.497, 19.774], [6.586, 2.258, 15.724], [9.573, 5.598, 17.959], [5.888, 5.565, 18.164], [4.013, 3.05, 16.145], [5.772, 4.113, 16.519], [8.395, 7.699, 15.708], [4.121, 6.75, 19.759], [9.43, 9.453, 16.528], [0.635, 7.997, 21.344], [5.885, 9.143, 21.771], [2.383, 0.093, 20.257], [7.633, 9.47, 19.953], [5.883, 2.911, 18.055], [6.959, 6.774, 13.725], [4.131, 9.474, 19.959], [2.306, 9.752, 16.211], [0.633, 2.75, 21.364], [4.128, 1.576, 17.651], [9.384, 6.7, 21.711], [0.524, 1.787, 17.605], [9.383, 5.331, 20.243], [2.382, 5.337, 20.248], [4.298, 6.911, 17.658], [2.688, 8.12, 17.392], [5.886, 3.897, 21.782], [4.179, 5.548, 16.185], [2.372, 0.353, 18.045], [5.881, 6.703, 21.71], [0.635, 1.502, 19.776], [7.633, 2.748, 21.36], [2.399, 5.638, 18.159], [9.338, 0.356, 18.109], [9.382, 9.14, 21.769], [5.936, 7.82, 16.98], [9.643, 4.522, 16.214], [9.384, 0.087, 20.252], [0.757, 3.207, 16.043], [7.631, 6.744, 19.755], [2.439, 4.266, 16.623], [0.686, 7.044, 14.48], [6.702, 7.161, 11.953], [7.609, 10.399, 16.184], [5.862, 7.735, 14.836], [9.02, 8.195, 9.673], [1.286, 7.373, 12.54]]}, "structure_after_r2SCAN": {"cell_angstrom": [10.5, 10.5, 27.0], "elements": "O O Si Si Si Si O Si O O O Si O O O O O O O O Si Si Si Si O O O O O O O Si O O O O O O Si O Si O O O Si Si Si Si O O Si Si Si O O O Si O O O O O O Si Si Si O O O O O O Hf O O O Hf O Hf O O Hf Hf O Hf O O O O Hf O Hf Hf O O O O O O O O O O O O O O O O Hf O O Hf Hf O Hf O O O O Hf Hf Hf O Hf Hf Hf Hf O O O O O O Hf O O O O Hf Hf O O Hf Li Li O Li Li O", "tags": "010000111110011101010010010000100010011011011011111011111011000100110000112111222221222122211122112221212111111212222112121212211211222112112121111111", "positions_angstrom": [[1.488, 1.186, 7.017], [3.669, 1.336, 10.111], [5.208, 3.607, 6.361], [2.001, 6.512, 8.582], [0.108, 1.765, 7.712], [2.524, 10.424, 6.791], [0.216, 3.669, 11.196], [7.874, 0.996, 11.914], [3.52, 3.234, 11.867], [3.841, 0.642, 12.623], [6.933, 2.328, 12.098], [10.142, 4.735, 8.012], [2.964, 9.984, 8.31], [7.29, 8.011, 10.425], [5.165, 9.494, 9.865], [7.32, 0.209, 10.638], [0.076, 7.246, 5.218], [9.517, 7.903, 13.196], [6.92, 10.474, 6.23], [4.321, 0.403, 15.884], [5.449, 0.636, 6.564], [6.545, 5.991, 6.503], [4.22, 4.67, 11.612], [3.738, 6.014, 6.226], [5.057, 3.62, 7.978], [6.662, 3.848, 9.978], [7.717, 6.801, 5.747], [5.443, 2.107, 5.884], [2.614, 6.814, 5.394], [1.752, 9.341, 5.86], [2.358, 7.096, 10.041], [5.653, 4.68, 9.041], [9.348, 0.839, 7.203], [1.266, 7.563, 7.586], [5.352, 9.392, 13.848], [9.539, 5.99, 7.191], [3.376, 6.123, 7.811], [3.7, 8.497, 11.925], [9.597, 4.795, 10.861], [9.103, 8.836, 6.333], [3.905, 9.575, 13.142], [0.229, 1.748, 9.327], [10.342, 3.314, 7.231], [7.655, 0.301, 13.344], [6.92, 3.829, 11.569], [9.23, 7.217, 6.147], [3.133, 1.68, 11.598], [8.58, 6.933, 14.13], [4.462, 5.105, 10.061], [9.185, 4.547, 9.303], [0.202, 2.057, 10.924], [4.172, 0.146, 9.189], [2.712, 7.253, 11.615], [8.31, 4.578, 11.82], [10.045, 6.31, 11.066], [10.273, 8.9, 10.76], [10.364, 7.757, 11.8], [7.96, 9.428, 8.427], [1.538, 1.489, 11.637], [9.399, 1.453, 11.64], [6.523, 4.466, 5.935], [3.907, 4.44, 5.798], [3.986, 0.092, 6.044], [6.845, 9.393, 9.808], [1.427, 7.761, 5.969], [8.323, 10.082, 7.001], [5.695, 4.62, 12.303], [3.361, 5.882, 12.228], [5.176, 6.732, 6.036], [1.083, 5.178, 8.622], [6.45, 5.825, 8.154], [5.37, 0.556, 8.183], [7.665, 1.622, 17.472], [2.5, 2.965, 17.843], [7.824, 4.324, 19.793], [9.538, 8.225, 17.862], [6.344, 0.456, 14.818], [7.763, 5.18, 16.204], [7.824, 8.105, 21.172], [0.829, 6.858, 19.59], [4.324, 4.33, 19.802], [6.075, 5.44, 20.076], [4.322, 8.108, 21.178], [9.497, 5.592, 14.312], [6.074, 0.196, 20.085], [0.824, 4.329, 19.802], [9.574, 1.559, 21.565], [6.011, 0.498, 18.0], [2.573, 1.564, 21.572], [4.324, 2.86, 21.196], [6.074, 1.561, 21.562], [0.927, 7.114, 17.473], [7.809, 6.893, 17.383], [9.317, 2.892, 17.149], [2.574, 9.256, 21.609], [2.574, 4.008, 21.615], [2.745, 9.3, 14.212], [0.715, 0.46, 16.014], [9.57, 4.004, 21.614], [0.827, 9.583, 19.792], [4.316, 1.611, 19.609], [1.109, 5.826, 15.921], [2.572, 6.814, 21.556], [0.776, 8.462, 15.928], [7.822, 1.606, 19.607], [6.748, 2.322, 15.572], [9.759, 5.698, 17.782], [6.068, 5.666, 17.999], [4.205, 3.148, 15.984], [5.963, 4.208, 16.344], [8.586, 7.761, 15.592], [4.312, 6.859, 19.592], [9.606, 9.546, 16.4], [0.826, 8.106, 21.177], [6.076, 9.252, 21.604], [2.574, 0.202, 20.09], [7.824, 9.579, 19.786], [6.079, 3.026, 17.89], [7.08, 6.815, 13.656], [4.322, 9.583, 19.792], [2.47, 9.838, 16.096], [0.824, 2.859, 21.197], [4.316, 1.69, 17.489], [9.575, 6.809, 21.544], [0.705, 1.896, 17.43], [9.574, 5.44, 20.076], [2.574, 5.446, 20.081], [4.48, 6.997, 17.492], [2.872, 8.215, 17.26], [6.077, 4.006, 21.615], [4.365, 5.655, 16.006], [2.563, 0.459, 17.896], [6.072, 6.812, 21.543], [0.826, 1.611, 19.61], [7.824, 2.857, 21.193], [2.586, 5.728, 17.988], [9.532, 0.471, 17.955], [9.573, 9.249, 21.602], [6.111, 7.91, 16.808], [9.83, 4.616, 16.029], [9.576, 0.196, 20.085], [0.943, 3.302, 15.882], [7.822, 6.853, 19.588], [2.625, 4.366, 16.441], [0.877, 7.188, 14.368], [6.702, 7.238, 11.926], [7.794, 10.478, 16.066], [5.986, 7.783, 14.744], [9.033, 8.227, 9.617], [1.357, 7.454, 12.472]]}, "run_times": ["melt and quench of 2 cells with the learned potential PET-MAD, 64 runs (150 atoms): 2,123 to 4,184 s each on 4 vCPUs (AMD EPYC, Intel Xeon).", "r²SCAN relaxation, 127 runs (150 atoms): 63 to 584 s each on 16 vCPUs (AMD EPYC, Intel Xeon).", "HSE06 single point, 4 runs (150 atoms): 293 to 664 s each on 16 vCPUs (AMD EPYC)."]}